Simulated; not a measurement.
{"step": "CH3CH2CH2CH3* → CH3CH2CH2CH2* + H*", "face": "tetragonal MoSi₂(110)", "about": "Part of a network of reactions for the thermal atomic layer deposition of MoSi2 on itself. The slab was cut from the crystal at rev-vdW-DF2's lattice (a = 3.215, c = 7.867 Å), and is 6.8 Å thick, with its lowest 50% of atoms held and Mo and Si outermost. In rev-vdW-DF2 its surface energy is 8% above that of the lowest face that was tried, (112), at chemical potentials midway between those of the film's equilibria with its two neighbouring solids. In rev-vdW-DF2's tests of this slab with Cl, CO and an adatom, a finer k-mesh than the energies' moved an energy of adsorption by up to 0.005 eV (0.2%), a wider cell (where the site was the same) by 0.007 eV (0.3%), and more held layers by 0.04 eV (2.1%), where the percentages are of those energies' mean size. The film is taken to be this form of the crystal, though it may grow in another, or be amorphous.", "method": "Plane-wave PAW DFT in our DFT code. rev-vdW-DF2 made the structures and vibrations, from starts that learned potentials proposed, and r²SCAN+rVV10, optB88-vdW and RPBE are single points on those structures. optB88-vdW is close kin to rev-vdW-DF2, so their agreement shows little, and RPBE has no dispersion, so it binds large fragments too weakly. A star marks what is adsorbed. Each fragment is alone in its cell on a clean face, where a film that grows is crowded and rough. Energies are electronic, with no zero-point energy unless they say so. The slab is Mo28Si56, with its lowest 42 atoms held, in a cell of 1.25 nm² by 25 Å, with a dipole correction. Its k-mesh is 2×2 shifted for structures and 3×3 for energies, which are extrapolated from a Gaussian smearing of 0.2 eV. Each energy had a search for lower electronic states. rev-vdW-DF2's also tested for a magnet, and the other methods have spin only where it found one. Wavenumbers are with the slab held still, so by the reduced mass the stretch of a bond to one of its atoms is too low, by up to about half where that atom is much the lighter. Reactants and products are each at their lowest found, and apart, from runs that aren't among those timed here. Free molecules and solids were relaxed in rev-vdW-DF2 too, in cells and meshes of their own, and each method has one cutoff for them and the slab. Atoms count as bonded within 1.22 times the sum of their covalent radii plus 0.1 Å, and hollows of different stacking aren't told apart.", "search": "The learned potential PET-MAD began 18 scans and 40 guesses with the bonds half made, and refined the lowest, which it also tried at 24 other places. Another learned potential climbed from 32 copies of the lowest tops. DFT tried 3 of the lowest paths, and a lower one may exist. Moves between sites and conformers are taken to be faster than the step. One calculator jumped between all these structures, which is the likely cause of any warning on its trajectory's energy.", "known_errors": ["Against 15 barriers of small molecules on Ru, Rh, Ir and NiAl, derived from measurements (three are those of functionals that match molecular beams, one of them RPBE), the mean absolute error was 0.41 eV (46% of the mean size) in rev-vdW-DF2, 0.50 (55%) in r²SCAN+rVV10, 0.35 (39%) in optB88-vdW and 0.16 (18%) in RPBE. On average rev-vdW-DF2 put the 7 from the gas 0.56 eV (77%) too low, the 5 splittings on the surface 0.29 eV (31%) too low and the 3 recombinations 0.28 eV (22%) too high. In rev-vdW-DF2, 29 differences between them of over 0.2 eV (0.87 on average) were 58% off, and 86% had the right sign. So rev-vdW-DF2 missed our pass mark (0.2 eV and 25%, with differences under 50% off and 85% right in sign). RPBE met it. Trends between faces are barely tested. No measured case had a halogen, a precursor or a large ligand, or was on Mo or a silicide.", "A random 162 steps were searched again on PET-MAD alone, about three times as hard and from another seed. In rev-vdW-DF2 its top was over 0.1 eV lower (about 14% of a typical barrier) in 24, and that much higher in 11. Only 10 of the lower ones were converged saddles that lead to the products, and those were at most 0.5 eV lower.", "As a test of the program alone, VASP made r²SCAN+rVV10 single points on the same structures for 1099 steps of smaller fragments without spin. Its barriers differed from our DFT code's by a mean 0.004 eV (0.6% of their mean size), and by at most 0.03."], "outcome": "The top is a saddle that was converged on DFT's forces, with a negative curvature along its mode. DFT relaxations from its two sides gave the structures before and after it. Those could stop at 0.05 eV/Å, so either may be a shelf and no true minimum.", "top_above_the_reactants_eV": {"rev-vdW-DF2": 1.01, "r²SCAN+rVV10": 1.12, "optB88-vdW": 1.08, "RPBE": 1.1, "range": "0.11 eV, 10% of their mean size (0.11 eV without RPBE)"}, "top_above_the_free_molecule_eV": {"rev-vdW-DF2": 0.45, "r²SCAN+rVV10": 0.5, "optB88-vdW": 0.45, "RPBE": 1.46, "range": "1.01 eV, 141% of their mean size (0.05 eV without RPBE)", "signs": "agree"}, "reaction_energy_eV": {"rev-vdW-DF2": 0.29, "r²SCAN+rVV10": 0.38, "optB88-vdW": 0.26, "RPBE": 0.43, "range": "0.17 eV, 50% of their mean size (0.12 eV without RPBE)", "signs": "agree"}, "rates": {"about": "By transition-state theory, at kT/h over the highest in free energy of the top and the two sides, with no tunnelling, diffusion or count of equivalent paths. Where two fragments meet, a constant is per site, and is to be multiplied by both coverages. The adsorbate's atoms vibrate harmonically on a rigid slab, with imaginary modes and those under 50 cm⁻¹ raised to that, which understates the entropy of what is loosely bound.", "°C": [200, 300, 400], "forward": {"rev-vdW-DF2_zero_point_change_to_the_top_eV": -0.12, "rev-vdW-DF2_prefactor_over_the_top_at_300_°C_per_s": "2.2e+12", "log10_rate_constant_per_s": {"rev-vdW-DF2": [2.8, 4.5, 5.7], "r²SCAN+rVV10": [1.7, 3.6, 4.9], "optB88-vdW": [2.1, 3.9, 5.2], "RPBE": [1.9, 3.7, 5.0], "range": [1.1, 0.9, 0.8], "range_without_RPBE": [1.1, 0.9, 0.8]}}, "backward": {"rev-vdW-DF2_zero_point_change_to_the_top_eV": 0.02, "rev-vdW-DF2_prefactor_over_the_top_at_300_°C_per_s": "9.8e+12", "log10_rate_constant_per_s": {"rev-vdW-DF2": [5.1, 6.5, 7.5], "r²SCAN+rVV10": [4.9, 6.4, 7.4], "optB88-vdW": [4.1, 5.7, 6.8], "RPBE": [5.6, 6.9, 7.8], "range": [1.5, 1.2, 1.0], "range_without_RPBE": [1.0, 0.8, 0.7]}}, "from_the_gas": {"about": "Of an ideal gas that is trapped at every collision, and then either leaves or takes this step, on 15 sites a nm².", "collisions_per_site_and_s_at_10_Pa": [11000.0, 9600.0, 8900.0], "log10_chance_per_collision": {"rev-vdW-DF2": [-7.7, -6.9, -6.4], "r²SCAN+rVV10": [-8.2, -7.4, -6.7], "optB88-vdW": [-7.7, -7.0, -6.4], "RPBE": [-18.4, -15.8, -13.9], "range": [10.7, 8.9, 7.5], "range_without_RPBE": [0.5, 0.5, 0.3]}}}, "in_rev-vdW-DF2": {"apart": {"CH3CH2CH2CH3*": "no bond to the slab", "CH3CH2CH2CH2*": "C to 1 Si; H to 1 Mo", "H*": "H to 1 Mo"}, "along_the_path": {"before": {"eV_against_the_top_on_the_structures_mesh": -0.93, "parting_C1–H2_Å": 1.13, "bonded": "H to 1 Mo"}, "top": {"eV_against_the_top_on_the_structures_mesh": 0.0, "parting_C1–H2_Å": 1.74, "bonded": "C to 1 Mo; H to 1 Mo and 1 Si"}, "after": {"eV_against_the_top_on_the_structures_mesh": -0.12, "parting_C1–H2_Å": 2.32, "bonded": "C to 1 Mo; H to 1 Mo and 1 Si"}}, "at_the_top": {"bonds_to_the_slab_Å": {"C1–Mo(s)": [2.42], "H2–Mo(s)": [1.77], "H2–Si(s)": [1.88]}, "own_bonds_Å": {"C1–C5": 1.53, "C5–C8": 1.53, "C8–C11": 1.53}, "bader_charge_e": -0.5, "bader_charges_e": {"C1": -0.22, "C5": 0.05, "C8": 0.04, "C11": 0.02}, "work_function_eV": {"clean": 4.45, "with_it": 4.29}, "d_band_centre_of_the_bonded_atoms_when_clean_eV": -0.11, "largest_move_of_a_slab_atom_Å": 0.1, "wavenumbers_cm-1": "656i 39 55 72 107 173 181 271 317 352 445 559 684 754 825 846 948 999 1003 1068 1115 1137 1218 1259 1313 1325 1362 1400 1415 1422 1443 1449 1694 2827 2873 2915 2924 2941 2959 2980 3001 3007", "structure_Å": "C1 0.00 0.00 2.40; H2 0.41 -1.25 1.25; H3 -0.86 -0.60 2.72; H4 -0.29 1.05 2.48; C5 1.22 -0.25 3.28; H6 0.97 0.11 4.30; H7 2.06 0.37 2.94; C8 1.69 -1.70 3.42; H9 2.52 -1.73 4.14; H10 2.14 -2.04 2.46; C11 0.61 -2.69 3.84; H12 0.12 -2.37 4.78; H13 -0.18 -2.79 3.08; H14 1.03 -3.69 4.01; Mo(s) 0.12 -0.04 -0.02; Si(s) 0.93 -2.53 -0.02"}}, "notes": ["In RPBE the reactant lies above the free molecule at this structure, so that method's rates here mean little.", "No barrier was sought between the gas and its adsorbed state."], "run_times": ["a search for a fragment's poses with the learned potential PET-MAD (98 atoms): 597 s on 16 vCPUs (Intel Xeon).", "a search for a step's saddles with the learned potential PET-MAD (98 atoms): 1,608 s on 16 vCPUs (Intel Xeon).", "rev-vdW-DF2 search for a saddle and its ends in our DFT code, with the learned potential PET-MAD choosing the steps (98 atoms): 625 s on 16 vCPUs (AMD EPYC).", "rev-vdW-DF2 relaxation of a slab in our DFT code (84 atoms): 23 s on 16 vCPUs (AMD EPYC).", "rev-vdW-DF2 single point on a slab in our DFT code, with a search for lower electronic states, 3 runs (84 to 98 atoms): 23 to 313 s each on 16 vCPUs (AMD EPYC).", "r²SCAN+rVV10 single point on a slab in our DFT code, with a search for lower electronic states, 2 runs (84 to 98 atoms): 89 to 289 s each on 16 vCPUs (AMD EPYC, Intel Xeon).", "optB88-vdW single point on a slab in our DFT code, with a search for lower electronic states, 2 runs (84 to 98 atoms): 34 to 113 s each on 16 vCPUs (AMD EPYC, Intel Xeon).", "RPBE single point on a slab in our DFT code, with a search for lower electronic states, 2 runs (84 to 98 atoms): 37 to 41 s each on 16 vCPUs (AMD EPYC).", "searches for saddles and their ends with a learned potential, and not DFT (98 atoms): 26 s on one shared H100.", "rev-vdW-DF2 force constants of an adsorbate by finite differences in our DFT code, 3 runs (98 atoms): 370 to 763 s each on 16 vCPUs (AMD EPYC, Intel Xeon)."]}